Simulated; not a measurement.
{"formula": "Cs2S", "space_group": "Pnma", "property": "Seebeck coefficient against doping and temperature", "of": {"carriers": "electrons"}, "method": {"name": "Boltzmann equation at a constant relaxation time, on HSE06's bands with spin–orbit coupling", "program": "The DFT code and BoltzTraP2 26.3.1", "known_error": "In our only tests with gaps over 1 eV in r²SCAN, on three oxides and TiCoSb, whose gaps reach 2.2 eV, it fell short of all 14 measured coefficients, typically by a third. Our tests had bands that were fitted to HSE06's levels at fewer k-points. Our checks add no k-points between the lines that a note describes, so a value can occasionally be off by several times what they show, above all where many bands cross near an edge, as in a supercell."}, "notes": ["Each mass is that of one parabolic band with as many electrons and the same conductivity or Seebeck coefficient.", "The values without an axis are for grains of all orientations side by side.", "While one sign of carrier conducts, the coefficient depends on how the relaxation time changes with energy, and not on its length. The second set of values has scattering in proportion to the density of states, which in doped crystals missed measurements by more, nearly always falling short, and sometimes had the wrong sign.", "Doping only moves the Fermi level in the static crystal's bands, which is crude at 10²¹ per cm³. Phonon drag and polarons are left out, and whether the crystal can be so doped or so heated isn't calculated.", "The remaining notes are on the crystal's structure and ground state.", "The gap in r²SCAN+rVV10 is typically 20 to 30% too narrow, by our tests."], "caution": "Some of these results are doubtful; see the notes after them.", "structure": {"cell": {"a": 8.416, "b": 5.356, "c": 10.377}, "sites": [["Cs", "4c", 0.0268, 0.25, 0.1769], ["Cs", "4c", 0.1495, 0.25, 0.5731], ["S", "4c", 0.2419, 0.25, 0.8897]], "relaxed_in": "r²SCAN+rVV10", "starting_structure": "a measured one from the Crystallography Open Database"}, "values": {"net_doping_per_cm3": [1e+18, 1e+19, 1e+20, 1e+21], "seebeck_coefficient_microvolt_per_K": {"300 K": [-346, -162, -47, null], "600 K": [-438, -246, -98, null], "900 K": [-503, -309, -147, null]}, "seebeck_coefficient_with_scattering_by_density_of_states_microvolt_per_K": {"300 K": [-300, -122, -16, null], "600 K": [-384, -193, -35, null], "900 K": [-433, -238, -63, null]}, "seebeck_coefficient_by_axis_microvolt_per_K": {"a": {"300 K": [-344, -160, -44, null], "600 K": [-435, -242, -96, null], "900 K": [-500, -306, -147, null]}, "b": {"300 K": [-347, -162, -48, null], "600 K": [-439, -247, -96, null], "900 K": [-501, -307, -141, null]}, "c": {"300 K": [-347, -163, -49, null], "600 K": [-441, -249, -103, null], "900 K": [-508, -313, -152, null]}}, "conductivity_over_relaxation_time_1e18_per_ohm_m_s": {"300 K": [0.087, 0.85, 7.5, null], "600 K": [0.082, 0.81, 7.2, null], "900 K": [0.075, 0.74, 6.6, null]}, "conductivity_over_relaxation_time_by_axis_1e18_per_ohm_m_s": {"a": {"300 K": [0.083, 0.81, 6.7, null], "600 K": [0.076, 0.75, 6.4, null], "900 K": [0.069, 0.68, 5.9, null]}, "b": {"300 K": [0.089, 0.88, 8.0, null], "600 K": [0.085, 0.84, 7.5, null], "900 K": [0.078, 0.77, 6.8, null]}, "c": {"300 K": [0.089, 0.88, 8.0, null], "600 K": [0.085, 0.84, 7.7, null], "900 K": [0.079, 0.79, 7.2, null]}}, "fermi_level_above_the_conduction_band_bottom_eV": {"300 K": [-0.04, 0.04, 0.23, null], "600 K": [-0.13, 0.0, 0.21, null], "900 K": [-0.25, -0.07, 0.17, null]}, "conductivity_mass_in_electron_masses": {"300 K": [0.33, 0.33, 0.37, null], "600 K": [0.34, 0.35, 0.39, null], "900 K": [0.37, 0.38, 0.43, null]}, "seebeck_mass_in_electron_masses": {"300 K": [0.32, 0.32, 0.34, null], "600 K": [0.33, 0.33, 0.38, null], "900 K": [0.36, 0.36, 0.42, null]}, "highest_power_factor_over_relaxation_time_1e10_W_per_m_K2_s": {"300 K": 2.6, "600 K": 9.1, "900 K": 17}, "doping_at_that_power_factor_per_cm3": {"300 K": 4e+20, "600 K": 4e+20, "900 K": 4e+20}, "seebeck_coefficient_at_that_power_factor_microvolt_per_K": {"300 K": -33, "600 K": -62, "900 K": -92}, "with_a_coefficient_of_at_least_100_microvolt_per_K": {"highest_power_factor_over_relaxation_time_1e10_W_per_m_K2_s": {"300 K": 2.3, "600 K": 6.9, "900 K": 17}, "doping_at_that_power_factor_per_cm3": {"300 K": 2e+19, "600 K": 9e+19, "900 K": 3e+20}, "seebeck_coefficient_at_that_power_factor_microvolt_per_K": {"300 K": -133, "600 K": -102, "900 K": -101}}, "gap_of_these_bands_eV": 3.25}, "ground_state": {"method": "r²SCAN+rVV10", "program": "dft", "energy_above_hull_meV_per_atom": 0, "magnetic_order": "none"}, "notes_on_the_results": {"notes": ["HSE06's levels were calculated at every k-point. A rough fit to them, from r²SCAN's bands, served only to choose the first of those k-points.", "The bands have a gap of 3.25 eV, against a gap of 2.87 eV in r²SCAN with spin–orbit coupling.", "Within 0.3 eV of their bottom, the conduction bands have minima at Γ (one valley).", "The sums count the calculated bands' states within 1.2 eV of the band edges, with BoltzTraP2's limit on the Fermi function's argument (fd._FD_XMAX) set to 60. For the second set, our script finds the mean squared velocity at each energy in bins of 0.005 meV, on up to eight randomly shifted k-meshes.", "BoltzTraP2 interpolated the bands from 329 k-points that symmetry leaves distinct, and misses further points near the edges by about 3 meV. The crystal's lattice planes lie up to 10.4 Å apart, so each k-point near a band edge was put on a line of 12 across the zone, at right angles to those planes. As a check, the sums were repeated with lines of half as many, and with a Fourier series that is smoother from one line to the next, each time with other random shifts. That changes the given tables of Seebeck coefficients and conductivities by 1% or less, with a coefficient's size taken as at least 86 μV/K and at most 500.", "A null Seebeck coefficient at one doping is where the Fermi level would lie over 0.5 eV beyond the gap, which wasn't calculated.", "The highest power factor is sought among the dopings of 10¹⁷ to 10²¹ per cm³ that give the coefficient the carriers' own sign, and leave the Fermi level within 0.5 eV of the gap. At 300, 600 and 900 K its coefficient is under 100 μV/K in size, so the carriers' own conduction of heat would leave a poor thermoelectric."]}, "run_times": {"this_property": ["r²SCAN single point, 2 runs (12 atoms): 10 s (24 k-points) and 14 s (90 k-points) on 4 vCPUs (AMD EPYC).", "r²SCAN single point with band energies (12 atoms, 24 k-points, bands at 59 k-points): 10 s on 16 vCPUs (AMD EPYC).", "r²SCAN single point with band energies, 2 runs (12 atoms, 24 k-points): 9 s (bands at 7 k-points) and 13 s (bands at 14 k-points) on 4 vCPUs (AMD EPYC).", "r²SCAN+SOC single point with band energies, 5 runs (12 atoms, 24 k-points): from 8 s (bands at 6 k-points) to 44 s (bands at 90 k-points) on 16 vCPUs (AMD EPYC), summing to 1.8 min.", "Gaussian-process model of a hybrid's correction to the bands, 4 runs: 1 to 3 s each on 4 vCPUs, summing to 8 s.", "HSE06+SOC single point with band energies, 3 runs (12 atoms, 12 k-points, light settings): from 2.1 min (bands at 12 k-points) to 2.6 min (bands at 18 k-points) on 16 vCPUs (AMD EPYC), summing to 7.0 min.", "HSE06+SOC single point with band energies, 5 runs (12 atoms, 12 k-points, light settings): from 2.4 min (bands at 8 k-points) to 27 min (bands at 129 k-points) on 16 vCPUs (Intel Xeon), summing to 78 min.", "BoltzTraP2, band interpolation and Boltzmann transport, 3 runs (12 atoms, 18 bands): from 22 s to 26 s (both of those: 329 irreducible k-points) on 4 vCPUs (Intel Xeon), summing to 71 s.", "BoltzTraP2, band interpolation and search for valleys (12 atoms, 18 bands, 103 irreducible k-points): 2 s on 4 vCPUs (Intel Xeon).", "Together these used 23 vCPU-hours."]}}